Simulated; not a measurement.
{"formula": "BaSi4O9", "space_group": "P321", "property": "point defect", "of": {"defect": "Tb on Ba's site"}, "method": {"name": "r²SCAN supercell at one k-point, searched from several starting structures in PBEsol, relaxed in VASP, given its energies by single points in our DFT code, corrected for its size, and set against HSE06's band edges, with the 4f electrons of Tb held in the core, as many as Tb³⁺ has", "program": "VASP 6.6.1 for the supercells' structures, with our DFT code for their energies, our DFT code for the band edges and the permittivity, and pydefect 0.10.1 for the correction", "known_error": "This sort of defect wasn't checked systematically, but donors' levels deeper than 0.1 eV were 0.4 eV from measured ones on average, and anion vacancies' 0.6 eV; any level at which the 4f shell of Tb gains or loses an electron is missing, and so is any charge that needs one; formation energies were 0.5 eV off for Schottky and Frenkel pairs, nearly all in halides, and a like calculation of neutral oxygen vacancies was 0.8 eV off. All those tests but the oxygen vacancies' had VASP's energies for the supercells, and not our DFT code's. The cells weren't relaxed again in our DFT code, which would usually change the energies only slightly. A capture's relaxation and emission peak are more sensitive to that."}, "notes": ["Charges from +1 to −1 were calculated, in a supercell of 126 atoms whose images lie 11.3 Å apart. There, at one mean-value k-point, away from Γ, VASP relaxed 13 defect structures with PBEsol, and then, with r²SCAN, the best at each charge that the defect held. A relaxation stops, often at its first step in the second functional, once it is predicted to gain under 4 meV more in the first or 8 meV in the second, and that gain is counted. One that runs out of steps may have up to 50 meV left. The size correction (after Kumagai and Oba) uses a static permittivity of 8.3 to 9.2 by axis.", "The 4f electrons of Tb are held in the core, so any band edge, level or trapping that they would bring is left out.", "The remaining notes are on the crystal's structure and ground state.", "The measured crystal that matches it was made under high pressure, and may be only metastable at normal pressure.", "A real form can lie above another if it is made at high pressure or temperature. DFT can also misrank two forms, as r²SCAN puts rutile above anatase, and hcp Co above bcc.", "The gap in r²SCAN is typically 20 to 30% too narrow, by our tests."], "caution": "Some of these results are doubtful; see the notes after them.", "structure": {"cell": {"a": 11.266, "c": 4.487}, "sites": [["Ba", "3e", 0.3343, 0, 0], ["Si", "1a", 0, 0, 0], ["Si", "2d", "1/3", "2/3", 0.9032], ["Si", "3f", 0.8188, 0, 0.5], ["Si", "6g", 0.1477, 0.6649, 0.4125], ["O", "3f", 0.5289, 0, 0.5], ["O", "6g", 0.0713, 0.1491, 0.7657], ["O", "6g", 0.1114, 0.7863, 0.33], ["O", "6g", 0.186, 0.6018, 0.1308], ["O", "6g", 0.2586, 0.7406, 0.6759]], "relaxed_in": "r²SCAN", "starting_structure": "a measured one from the Crystallography Open Database"}, "values": {"host_band_gap_eV": 6.45, "stable_charges": [1, 0], "transition_levels": [{"charges": "+1/0", "above_valence_band_eV": 4.65, "below_conduction_band_eV": 1.8}], "formation_energy_with_fermi_level_at_valence_band_top_eV": {"+1": -1.37, "0": 3.28, "-1": 9.88}, "formation_energy_with_fermi_level_in_mid_gap_eV": 1.85, "growth_for_these_energies": {"favours_the_defect": "most", "chemical_potentials_from_elements_at_0_K_eV": {"Tb": -3.44, "Ba": -2.74}, "in_equilibrium_with": ["the phases into which the crystal would decompose, in its place", "elemental Si", "solid SiO₂ from the Materials Project", "solid BaSi₂O₅ from the Materials Project", "solid Tb₂Si₂O₇ from the Materials Project"]}, "unpaired_electrons_outside_4f_shells": {"+1": 0, "0": 1}, "capture_of_a_carrier": {"charge_before": 0, "captures": "hole", "zero_phonon_line_eV": 4.65, "relaxation_energy_eV": 0.84, "mean_phonon_energy_meV": 70, "huang_rhys_factor": null, "classical_barrier_to_nonradiative_capture_eV": 4.36, "emission_peak_if_radiative_eV": 3.82, "emission_width_at_300_K_eV": 0.61}}, "ground_state": {"method": "r²SCAN", "program": "our DFT code", "energy_above_hull_meV_per_atom": 30, "magnetic_order": "none"}, "notes_on_the_results": {"notes": ["Aligned by the mean electrostatic potential, HSE06's valence-band top lies 0.86 eV below r²SCAN's, and its conduction-band bottom 0.31 eV above r²SCAN's, whose gap is 5.29 eV with the supercell's settings. Unless it is said below, a deep level stays put while those edges move, so its depth changes by that edge's shift.", "The formation energies and levels are from single points in our DFT code with r²SCAN, at the same k-point, on the structures that VASP relaxed: the perfect cell's and the defect's at charges of +1, 0 and −1. The elements' energies are our DFT code's too, as the chemical potentials are. The structures, the spins, the orbitals that decide which states count and the relaxation that follows a capture are VASP's. So are r²SCAN's own gap and band edges above, and the energy by which the perfect crystal traps a carrier, which therefore compares only roughly with the energies here. Our DFT code holds the 4f electrons of Tb in the core too, with an f projector that was set by agreement with VASP.", "No negative state was found to be stable in the gap (though the crossing (0/−1) lies only 0.15 eV inside the conduction band).", "At a charge of +1, it has 7 O at 2.27 to 3.29 Å, where Ba had 10 O at 2.74 to 3.14 Å (of which 3 O are now 3.06 to 3.46 Å away), and lies 0.5 Å off the site. At a charge of 0, with one unpaired electron and 86% of the atoms' spin on one Tb, it has 8 O at 2.47 to 3.04 Å, where Ba had 10 O at 2.74 to 3.14 Å (of which 2 O are now 3.37 to 3.40 Å away), and lies 0.3 Å off the site.", "The competing phases have Tb only as trivalent, so a real phase with another valence could raise the defect's least cost. These energies put the crystal 30 meV per atom above its competing phases of other formulas, which is within the functional's error, so it is taken as level with them, which narrows the chemical potentials' range or fixes them.", "At a charge of 0 the defect can capture a hole from the valence-band top, which frees 4.65 eV. The atoms then move, by 5.4 amu^½ Å in mass-weighted distance, and give 0.84 eV to phonons, so the emission peaks at 3.82 eV. Of that relaxation, 0.37 eV is the correction for the cell's size, mostly for the ions' polarisation beyond it. The motion and its forces are only those within the cell. By the forces that set off that motion, the phonons' mean energy is 70 meV, and so the Huang–Rhys factor is 12. That makes the band 0.57 eV wide at half its height in the cold, and 0.61 eV at 300 K. The two states' parabolas cross 4.4 eV up, which is the classical barrier to capture without light. Any error in HSE06's gap passes into these energies. Stiff modes rule the phonons' mean energy, and far softer ones the atoms' motion, so that Huang–Rhys factor can't be trusted. This isn't the light of a transition within Tb's own d or f shells, which wasn't calculated. The hole is taken from its band's edge, though by this method it first traps itself in this crystal, by 0.83 eV, which would lower the zero-phonon line by as much. In our tests in GaN, this method's emission peaks were 0.15 to 0.9 eV too low.", "O₂ is taken as no richer than at 1000 K and 1 bar, and all else is at 0 K. With the Fermi level less than 1.37 eV above the valence-band top its energy is below zero, so it would form until it had pushed the Fermi level back.", "Only the nearest neighbours are listed, so longer bonds may be left out. HSE06 often makes so wide a gap too narrow, by a few tenths of an eV or, in the widest, by over 2 eV, so levels may lie further from one edge or both than is given, and one just inside the true gap may be missed. The edges' error also passes into the formation energies of charged states, and of those with a shallow or localised carrier.", "The remaining notes are on the crystal's structure and ground state.", "The crystal's relaxation began in space group P3 with 42 atoms in the primitive cell, and ended within 0.03 Å of the higher symmetry of space group P321.", "Another structure of this formula, one from the Materials Project in space group P-6c2, lies 21 meV per atom below the crystal."]}, "run_times": {"this_property": ["Our DFT code, r²SCAN single point, 2 runs: 67 s (42 atoms, 20 k-points) and 1.7 min (126 atoms, 1 k-point) on 4 vCPUs.", "Our DFT code, r²SCAN single point, 3 runs (126 atoms, 1 k-point): from 15 s (charged cell) to 28 s (spin-polarised) on 16 vCPUs (Intel Xeon), summing to 62 s.", "Our DFT code, HSE06 single point with band energies (42 atoms, 20 k-points, bands at 1 k-point): 3.0 min on 16 vCPUs (AMD EPYC).", "Our DFT code, r²SCAN single point with band energies (42 atoms, 45 k-points, bands at 4 k-points): 14 s on 16 vCPUs (AMD EPYC).", "Our DFT code, r²SCAN DFPT Γ-point phonons, permittivity and Born charges with their ground state (42 atoms, 20 k-points, further k-points of its own for the field's response): 2.5 min on 16 vCPUs (AMD EPYC).", "pydefect, finite-size charge corrections, 13 runs: 2 to 4 s each on 4 vCPUs (AMD EPYC), summing to 40 s.", "Its runs, timed or not, include those on the perfect crystal, and any on an element, but not those behind its hull of competing phases."]}}